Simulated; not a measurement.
{"formula": "RbBO2", "space_group": "R-3c", "property": "relaxed structure and ground state", "method": {"name": "optB86b-vdW", "program": "VASP 6.6.1", "in_general": "The crystal is relaxed with density functional theory in VASP, a plane-wave PAW code, using optB86b-vdW, a nonlocal van der Waals functional, with spin. DFT starts from a learned potential's guess (PET-MAD or PET-OMat) where that lies near the starting structure, and from the starting structure too where the guess goes far. A few collinear magnetic orders are tried wherever a moment survives, and the relaxation keeps the starting symmetry unless such an order lowers it. All this is at 0 K, for perfectly ordered crystals, without zero-point energy, spin–orbit coupling or a Hubbard U. VASP gives the energies, forces and stresses, and our own optimiser moves the atoms and the cell, with the stress corrected for the finite cutoff."}, "structure": {"cell": {"a": 13.23, "c": 7.553}, "sites": [["Rb", "18e", 0.4399, 0, 0.25], ["B", "18e", 0.1099, 0, 0.25], ["O", "18e", 0.21, 0, 0.25], ["O", "18e", 0.8948, 0, 0.25]], "relaxed_in": "optB86b-vdW", "starting_structure": "a measured one from the Crystallography Open Database", "before_relaxation": {"space_group": "R-3c", "cell": {"a": 13.157, "c": 7.743}, "sites": [["Rb", "18e", 0.4382, 0, 0.25], ["B", "18e", 0.1092, 0, 0.25], ["O", "18e", 0.2091, 0, 0.25], ["O", "18e", 0.8954, 0, 0.25]]}}, "values": {"volume_Å3_per_atom": 15.9, "density_g_per_cm3": 3.35, "formation_energy_eV_per_atom": -2.401, "band_gap_eV": 4.1, "least_direct_gap_eV": 4.1, "magnetic_order": "none"}, "measured": ["Measured at an unlisted temperature: a = 13.157 Å and c = 7.743 Å (Schmid and Schnick, Acta Crystallographica C, 2004; COD 2014187). The relaxed volume is 1.4% smaller. In the measured cell, the relaxed fractional coordinates put every atom within 0.03 Å of its measured place."], "notes_on_the_results": {"notes": ["Relaxed RbBO₂: space group R-3c, 24 atoms in the primitive cell, 15.90 Å³ per atom, 3.35 g/cm³", "Neighbours: Rb has 7 O at 2.89 to 3.04 Å. B has 3 O (1 at 1.32 and 2 at 1.42 Å). O1 has 1 B at 1.32 Å and 5 Rb (2 at 2.89, 2 at 2.95 and 1 at 3.04 Å). O2 has 2 B at 1.42 Å (124° apart) and 2 Rb at 2.90 Å. The shortest Rb–B distance is 3.23 Å and Rb–Rb 3.51 Å.", "Formation energy: −2.401 eV per atom, from bcc Rb (space group Im-3m), α-rhombohedral B (space group R-3m) and O₂ molecules.", "Magnetism: no moments survive from a start with parallel spins.", "Band gap (optB86b-vdW): 4.10 eV, direct, at Γ."]}, "run_times": {"this_calculation": ["The learned potential PET-MAD, first guess at the structure, which DFT may not use (24 atoms): 9 s on 4 vCPUs (AMD EPYC).", "VASP, optB86b-vdW single point, 2 runs (24 atoms): 1.7 min (3×3×3 k-mesh, spin-polarised, light settings) and 1.9 min (4×4×4 k-mesh) on 32 vCPUs (AMD EPYC).", "The learned potential PET-OMat, finite-difference Hessian to precondition DFT's relaxation (24 atoms): 10 s on 4 vCPUs (Intel Xeon).", "VASP, optB86b-vdW relaxation (24 atoms, 3×3×3 k-mesh, 3 steps): 2.6 min on 32 vCPUs (AMD EPYC).", "VASP, optB86b-vdW single point with band energies (24 atoms, 3×3×3 k-mesh, bands at 47 k-points): 3.0 min on 32 vCPUs (AMD EPYC).", "Together these used 4.9 vCPU-hours."]}}